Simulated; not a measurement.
{"formula": "Ca2RhCuGa", "space_group": "Imm2", "property": "plasma frequency and Fermi velocity", "method": {"name": "r²SCAN", "program": "The DFT code and BoltzTraP2 26.3.1", "known_error": "In our tests on 28 metals, its plasma frequencies missed the measured ones by 13% in the median and were mostly too high, most of all in the magnets Fe and FeSn, at 1.7 and 2.6 times the measured."}, "notes": ["BoltzTraP2 interpolated the bands from 2189 irreducible k-points. The sums over the Fermi surface are at 300 K, without spin–orbit coupling. The plasma frequency is Drude's, unscreened. All electrons are taken to have one mean free path λ, which isn't calculated. Correlations that make electrons heavier are left out."], "structure": {"cell": {"a": 4.177, "b": 9.024, "c": 5.445}, "sites": [["Ca", "4d", 0, 0.305, 0], ["Rh", "2a", 0, 0, 0.253], ["Cu", "2a", 0, 0, 0.7477], ["Ga", "2b", 0, 0.5, 0.5088]], "relaxed_in": "r²SCAN", "starting_structure": "a calculated one from the Open Quantum Materials Database"}, "values": {"plasma_frequency_eV": 4.36, "rms_fermi_velocity_1e5_m_per_s": 5.75, "resistivity_times_mean_free_path_1e-16_ohm_m2": 16.3, "lowest_plasma_frequency_eV": 2.76, "highest_plasma_frequency_eV": 6.17, "resistivity_times_mean_free_path_along_best_axis_1e-16_ohm_m2": 9.21, "resistivity_times_mean_free_path_along_worst_axis_1e-16_ohm_m2": 29.3}, "ground_state": {"method": "r²SCAN", "program": "dft", "energy_above_hull_meV_per_atom": 7, "magnetic_order": "none"}, "notes_on_the_results": {"notes": ["The plasma frequency is 6.17 eV along a, 3.36 along c and 2.76 along b, with a root mean square of 4.36. On their own k-mesh, these sums have 0.45 states per eV and atom at the Fermi level.", "The resistivity times λ is 9.21 × 10⁻¹⁶ Ω m² along a, 24.2 along c and 29.3 along b, with a harmonic mean of 16.3."]}, "run_times": {"this_property": ["r²SCAN single point with band energies, 5 runs (5 atoms, 480 k-points): from 23 s (bands at 134 k-points) to 33 s (bands at 320 k-points) on 4 vCPUs (AMD EPYC), summing to 2.4 min.", "r²SCAN single point with band energies, 2 runs (5 atoms, 480 k-points): 19 s (bands at 903 k-points) and 33 s (bands at 2,189 k-points) on 16 vCPUs (AMD EPYC).", "BoltzTraP2, band interpolation and Boltzmann transport, 4 runs (5 atoms, 3 bands): from 6 s (134 irreducible k-points) to 36 s (2,189 irreducible k-points) on 4 vCPUs (AMD EPYC), summing to 59 s.", "Together these used 27 vCPU-minutes."]}}